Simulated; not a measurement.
{"formula": "Zr2FePt3Si4", "space_group": "P-4m2", "property": "relaxed structure and formation energy", "method": {"name": "r²SCAN", "program": "dft", "known_error": "On magnetic metals in our tests, it missed measured formation enthalpies by 0.08 eV per atom and volumes by 2% on average. Its competing phases and elements may have used any of our builds. Put on one zero, their energies agreed within 0.13 meV per atom in nine of ten, but about one magnetic run in fifty ended in another state."}, "notes": ["A learned potential took the relaxation's first steps, and DFT finished it. No distortion of lower symmetry was looked for, except any that an order of spins or orbitals brings, so the crystal may be unstable against one.", "The values with spin–orbit coupling rest on a further run, with no atom moved and the spins started along c. All the others leave it out.", "The hull is built from a list of measured and predicted phases of these elements, in the same method. Most of those were relaxed by a learned potential and then loosely by DFT, which in a few left the potential's cell as it was.", "In our tests the cohesive energies of 22 transition metals missed by 0.4 eV per atom on average, and a compound carries its elements' errors in proportion.", "The states at the Fermi level are averaged over about 0.1 eV.", "A label such as Pt1 counts that element's sites, in the structure's order.", "Our list of phases has no other structure of this formula, so none was compared.", "r²SCAN puts the magnetic metals Cr, Fe and Co too low in energy beside many of their compounds, so one that has been made can seem unstable, most of all where that element is among its competing phases. In our tests, the formation energies of CoSb, Co₂P, Zr₂Co, HfCo₂, FeGe, FeSi and Cr₃Si lay about 0.1 to 0.2 eV per atom above measured ones, but those of Pt's alloys with Cr or Fe (CrPt₃, FePt, FePt₃ and Fe₃Pt) lay about as far below.", "r²SCAN can give a metal moments that are too large, or that the real one lacks, and can choose the wrong order."], "caution": "Some of these results are doubtful; see the notes after them.", "structure": {"cell": {"a": 3.825, "c": 10.665}, "sites": [["Zr", "2g", 0, 0.5, 0.2186], ["Fe", "1a", 0, 0, 0], ["Pt", "1b", 0.5, 0.5, 0], ["Pt", "2g", 0, 0.5, 0.6407], ["Si", "1c", 0.5, 0.5, 0.5], ["Si", "1d", 0, 0, 0.5], ["Si", "2g", 0, 0.5, 0.8635]], "relaxed_in": "r²SCAN", "before_relaxation": {"source": "a calculated one from the Alexandria database", "space_group": "P-4m2", "cell": {"a": 3.863, "c": 10.589}, "sites": [["Zr", "2g", 0, 0.5, 0.218], ["Fe", "1a", 0, 0, 0], ["Pt", "1b", 0.5, 0.5, 0], ["Pt", "2g", 0, 0.5, 0.6419], ["Si", "1c", 0.5, 0.5, 0.5], ["Si", "1d", 0, 0, 0.5], ["Si", "2g", 0, 0.5, 0.868]]}}, "values": {"formation_energy_eV_per_atom": -0.896, "energy_above_hull_meV_per_atom": 38, "cohesive_energy_eV_per_atom": 6.07, "band_gap_eV": 0.0, "states_at_fermi_level_per_eV_per_atom": 0.2, "unenhanced_sommerfeld_coefficient_mJ_per_K2_per_mol_of_atoms": 0.47, "density_g_per_cm3": 9.96, "volume_Å3_per_atom": 15.6, "magnetic_order": "ferrimagnetic", "kind_of_order_is_decided_in_this_method": true, "net_moment_μB_per_formula_unit": 0.59, "formation_energy_with_spin_orbit_eV_per_atom": -0.893, "band_gap_with_spin_orbit_eV": 0.0, "states_at_fermi_level_with_spin_orbit_per_eV_per_atom": 0.2, "dimensions_of_bonding": 3, "is_polar": false, "nearest_neighbours_Å": {"Pt–Si": 2.38, "Fe–Si": 2.4, "Zr–Si": 2.84}, "neighbours": {"Zr": "4 Si at 2.84 Å, 2 Fe at 3.02 Å and 6 Pt (2 at 3.02 and 4 at 3.09 Å)", "Fe": "4 Si at 2.40 Å, 4 Pt at 2.70 Å and 4 Zr at 3.02 Å [cuboctahedron]", "Pt1": "4 Si at 2.40 Å, 4 Fe at 2.70 Å and 4 Zr at 3.02 Å [cuboctahedron]", "Pt2": "5 Si (1 at 2.38 and 4 at 2.43 Å) and 4 Zr at 3.09 Å", "Si1 and Si2": "4 Pt at 2.43 Å and 4 Si at 2.70 Å", "Si3": "3 Pt (1 at 2.38 and 2 at 2.40 Å), 2 Fe at 2.40 Å and 4 Zr at 2.84 Å"}, "shortest_distances_of_other_pairs_Å": {"Zr–Zr": 3.82, "Fe–Fe": 3.82, "Pt–Pt": 3.82}, "lowest_mixture_of_other_formulas": [{"formula": "ZrPtSi", "space_group": "Pnma", "share_of_atoms": 0.6, "formation_energy_eV_per_atom": -1.236, "structure_is_from": "the Materials Project"}, {"formula": "FeSi", "space_group": "P2_13", "share_of_atoms": 0.2, "formation_energy_eV_per_atom": -0.276, "structure_is_from": "the Materials Project"}, {"formula": "PtSi", "space_group": "Pnma", "share_of_atoms": 0.2, "formation_energy_eV_per_atom": -0.69, "structure_is_from": "the Materials Project"}], "energy_above_that_mixture_meV_per_atom": 38}, "notes_on_the_results": {"notes": ["The formation energy is relative to ω-Zr (lower in r²SCAN than its usual form), ferromagnetic bcc Fe, fcc Pt and diamond Si.", "In its magnetic order, a distortion shifts atoms by up to 0.05 Å, which is averaged out in the structure that is given.", "Its electrons could fill whole bands, but these overlap the next by at least 1.12 eV."]}, "run_times": {"relaxation_and_ground_state": ["The learned potential PET-OMat, first guess at the structure, which DFT may not use (10 atoms): 9 s on 4 vCPUs (AMD EPYC).", "r²SCAN single point, 9 runs: from 9 s (10 atoms, 196 k-points, light settings) to 36 s (20 atoms, 128 k-points, light settings) on 4 vCPUs (AMD EPYC), summing to 2.8 min.", "r²SCAN single point, 5 runs (spin-polarised): from 12 s (20 atoms, 100 k-points, light settings) to 74 s (20 atoms, 320 k-points) on 16 vCPUs (AMD EPYC), summing to 2.5 min.", "r²SCAN relaxation, 7 runs (spin-polarised): from 12 s (10 atoms, 256 k-points, 2 steps) to 92 s (20 atoms, 135 k-points, 7 steps) on 16 vCPUs (AMD EPYC), summing to 4.2 min.", "r²SCAN single point with band energies (20 atoms, 320 k-points, bands at 155 k-points, spin-polarised): 1.8 min on 16 vCPUs (AMD EPYC).", "r²SCAN single point with density of states (20 atoms, 60 k-points, 480-point k-mesh for the density of states, spin-polarised): 44 s on 16 vCPUs (AMD EPYC).", "r²SCAN+SOC single point with density of states (20 atoms, 60 k-points, 480-point k-mesh for the density of states): 2.4 min on 16 vCPUs (AMD EPYC).", "Together these used 3.3 vCPU-hours."]}}